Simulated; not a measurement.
{"formula": "ZnInAlO4", "space_group": "Cmcm", "property": "band gap", "method": {"name": "HSE06, without phonons or spin–orbit coupling, but for the values that name the coupling", "program": "dft", "known_error": "In our tests on 31 oxides and halides of Zn, Cd, Ga, In, Ge, Sn or Sb, HSE06's gap was nearly always narrower than the measured one, by 0.55 eV on average."}, "notes": ["Coordinates of k are in the reciprocal axes of the conventional cell."], "structure": {"cell": {"a": 5.771, "b": 8.797, "c": 6.348}, "sites": [["Zn", "4c", 0, 0.3353, 0.25], ["In", "4a", 0, 0, 0], ["Al", "4c", 0, 0.6494, 0.25], ["O", "8f", 0, 0.2409, 0.5213], ["O", "8g", 0.2355, 0.5143, 0.25]], "relaxed_in": "r²SCAN", "starting_structure": "a calculated one from the Alexandria database"}, "values": {"band_gap_eV": 3.34, "gap_type": "indirect", "valence_top_at": "zone-boundary point k = (0, 1, 0)", "conduction_bottom_at": "Γ", "least_direct_gap_eV": 3.51, "least_direct_gap_at": "Γ", "band_gap_with_spin_orbit_eV": 3.35}, "ground_state": {"method": "r²SCAN", "program": "dft", "energy_above_hull_meV_per_atom": 92, "band_gap_eV": 2.22, "magnetic_order": "none"}, "notes_on_the_results": {"notes": ["The gap with spin–orbit coupling is HSE06's, plus the 0.01 eV that the coupling adds to the gap in r²SCAN on this structure."]}, "run_times": {"this_property": ["HSE06 single point (14 atoms, 64 k-points): 12 s on 16 vCPUs (AMD EPYC).", "r²SCAN+SOC single point with band energies (14 atoms, 60 k-points, with a search for the band edges over many further k-points): 12 s on 16 vCPUs (AMD EPYC).", "Together these used 6.4 vCPU-minutes.", "Of these, the runs added for a study of the band edges with spin–orbit coupling (methods run: r²SCAN+SOC) used 3.2 vCPU-minutes.", "A calculation may also rest on runs that weren't added for it."]}}